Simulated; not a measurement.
{"formula": "Mg2CoNb2O8", "space_group": "C2/c", "property": "dielectric response", "method": {"name": "r²SCAN+U (U = 2.3 eV on Co) finite displacements for the vibrations and the Born charges, by forces and Berry phases, and HSE06 perturbation theory for the electronic permittivity, at 0 K, in its magnetic order", "program": "dft", "known_error": "In our tests of this method on magnetic insulators in which HSE06 gave a value, most of them with a U, the electronic permittivity was typically 5% from the measured one (12 crystals, whose mean errors reached 10%), and the static one typically 7% (15, many measured at room temperature, whose mean errors reached 21%)."}, "notes": ["Perturbation theory here doesn't take r²SCAN with spin, so the electronic permittivity is HSE06's, on the same structure.", "The indices and the reflectance, at normal incidence, hold well below the gap and above the vibrations, and the polarisability is by Clausius and Mossotti's relation. A single permittivity is a mean over directions, and the single index and the reflectance follow from the mean electronic permittivity. The principal indices are listed lowest first, and the birefringence is their spread.", "Tensors have x along a and y in the plane of a and b, and a Born tensor is that of the atom at its site's listed position, with a row for each direction of the field. An element's sites are numbered in the structure's order.", "The listed frequencies are harmonic, at Γ and transverse, with each degenerate set given once. Stability away from Γ wasn't calculated.", "The remaining notes are on the crystal's structure and ground state.", "In our tests on oxides, the gap in r²SCAN with a U missed measured ones by 0.5 eV on average, and was about as often too wide as too narrow.", "r²SCAN+U can choose the wrong magnetic order, or give one to a crystal that really has none."], "caution": "The crystal's structure or ground state is in some doubt; see the notes after the results.", "structure": {"cell": {"a": 18.871, "b": 5.949, "c": 5.132, "beta": 90.56}, "sites": [["Mg", "8f", 0.2292, 0.1405, 0.253], ["Co", "4e", 0, 0.1486, 0.25], ["Nb", "8f", 0.1151, 0.3306, 0.7557], ["O", "8f", 0.0584, 0.1243, 0.9127], ["O", "8f", 0.0703, 0.3898, 0.4186], ["O", "8f", 0.1873, 0.3959, 0.042], ["O", "8f", 0.1904, 0.1453, 0.6146]], "relaxed_in": "r²SCAN+U (U = 2.3 eV on Co)", "starting_structure": "a calculated one from the Materials Project"}, "values": {"static_permittivity": 15.7, "electronic_permittivity": 4.14, "ionic_permittivity": 11.6, "refractive_index": 2.03, "principal_refractive_indices": [2.007, 2.01, 2.086], "birefringence": 0.079, "reflectance_below_the_gap": 0.116, "electronic_polarisability_Å3_per_formula_unit": 17.6, "static_permittivity_tensor": [[16.8, 0, -1.0], [0, 12.3, 0], [-1.0, 0, 18.1]], "electronic_permittivity_tensor": [[4.07, 0, -0.1], [0, 4.04, 0], [-0.1, 0, 4.31]], "born_charges_e": [{"site": "Mg", "mean": 2.3, "tensor": [[2.73, -0.03, 0], [-0.18, 2.08, 0.16], [-0.06, -0.43, 2.08]]}, {"site": "Co", "mean": 2.59, "tensor": [[2.78, 0, -0.05], [0, 2.62, 0], [-0.01, 0, 2.37]]}, {"site": "Nb", "mean": 5.61, "tensor": [[4.97, -0.07, -0.24], [-0.37, 5.39, -0.24], [-0.37, 0.22, 6.47]]}, {"site": "O1", "mean": -2.21, "tensor": [[-2.21, -1.2, 0.81], [-1.25, -2.57, 0.71], [0.85, 0.6, -1.84]]}, {"site": "O2", "mean": -2.44, "tensor": [[-1.59, -0.51, -0.49], [-0.4, -2.27, 0.96], [-0.59, 0.94, -3.45]]}, {"site": "O3", "mean": -2.3, "tensor": [[-2.55, 0.22, -0.58], [0.2, -1.79, -0.43], [-0.46, -0.47, -2.57]]}, {"site": "O4", "mean": -2.25, "tensor": [[-2.74, 0.89, 0.53], [1.02, -2.14, -0.48], [0.62, -0.32, -1.87]]}], "infrared_active_frequencies_cm-1": [105, 127, 167, 179, 187, 200, 219, 236, 238, 253, 253, 268, 279, 298, 316, 327, 339, 344, 377, 385, 401, 435, 440, 476, 488, 493, 496, 531, 537, 586, 593, 602, 668, 670, 780, 809], "permittivity_that_each_adds": [0.1, 0.18, 0.18, 0.98, 0.46, 0.49, 0.22, 0.01, 1.47, 1.43, 0.43, 0.03, 0.36, 0.24, 0.3, 0.0, 0.0, 0.67, 0.18, 0.06, 0.26, 0.6, 0.27, 0.46, 0.19, 0.55, 0.04, 0.13, 0.13, 0.27, 0.2, 0.08, 0.44, 0.07, 0.08, 0.02], "other_optical_frequencies_cm-1": [106, 109, 147, 150, 152, 197, 197, 204, 212, 223, 245, 263, 272, 285, 287, 293, 328, 339, 340, 350, 359, 373, 415, 420, 421, 456, 476, 481, 492, 528, 534, 538, 582, 590, 594, 694, 769, 800, 857], "highest_polar_longitudinal_frequency_cm-1": 865}, "ground_state": {"method": "r²SCAN+U", "program": "dft", "energy_above_hull_meV_per_atom": 15, "magnetic_order": "ferromagnetic", "kind_of_order_is_decided_in_this_method": false}, "notes_on_the_results": {"notes": ["Of the 11.6 that the ions add to the mean permittivity, 1.47 comes from the vibration at 238 cm⁻¹ (kinetic energy 63% O, 13% Nb, 13% Co and 10% Mg), 1.43 from that at 253 cm⁻¹ (72% O, 12% Mg and 11% Nb) and 0.98 from that at 179 cm⁻¹ (47% Co, 30% Nb and 22% O). The lowest vibration that adds 0.1 or more is at 105 cm⁻¹ (48% Nb, 26% Mg, 13% Co and 13% O), and adds 0.10. The polar vibrations' mean frequency, weighted by what each adds and taken over inverse squares, is 257 cm⁻¹.", "The lowest optical vibration's kinetic energy is 48% Nb, 26% Mg, 13% Co and 13% O, and the highest one's 87% O and 13% Nb.", "The structure's symmetry forbids piezoelectricity.", "For comparison, the crystal was relaxed again and calculated wholly in PBEsol, with a U of 3.32 eV on Co. Its volume there is 0.8% smaller. Its gap on the k-mesh is then 2.70 eV. That gives a mean electronic permittivity of 4.86 and a static one of 17.1, with the lowest vibration at 104 cm⁻¹. That relaxation, and any run in PBEsol with phonons or Berry phases, count in this record's times, but not in its values.", "The remaining notes are on the crystal's structure and ground state.", "The magnetic order is undecided, since the lowest states are too close to rank with confidence.", "The gap depends on the order: in r²SCAN+U and on the same k-points, another state, with opposed spins and no net moment, has a gap that is 0.09 eV wider."]}, "run_times": {"this_property": ["r²SCAN+U finite-difference Γ-point phonons with their ground state (26 atoms, 36 k-points, spin-polarised): 3.4 min on one H100 GPU.", "r²SCAN+U single point with Berry-phase polarisation, 8 runs (26 atoms, 80 k-points, spin-polarised): 12 to 20 s each on one H100 GPU, summing to 2.4 min.", "r²SCAN+U single point with Berry-phase polarisation, 32 runs (26 atoms, 80 k-points, spin-polarised): 91 s to 3.9 min each on 16 vCPUs, summing to 73 min.", "HSE06 single point (26 atoms, 15 k-points, spin-polarised): 4.5 min on 16 vCPUs (AMD EPYC).", "HSE06 DFPT permittivity and Born charges with their ground state (26 atoms, 15 k-points, spin-polarised): 13 min on 32 vCPUs (Intel Xeon).", "PBEsol+U single point, 3 runs (26 atoms, spin-polarised): from 24 s (36 k-points) to 44 s (128 k-points) on 4 vCPUs (Intel Xeon), summing to 93 s.", "PBEsol+U search for the lowest filling of the orbitals (26 atoms, 15 k-points, spin-polarised, light settings): 3.6 min on 4 vCPUs (Intel Xeon Platinum 8375C).", "PBEsol+U relaxation (26 atoms, 36 k-points, spin-polarised, 7 steps): 42 s on 4 vCPUs (Intel Xeon Platinum 8488C).", "PBEsol+U single point with band energies (26 atoms, 128 k-points, bands at 62 k-points, spin-polarised): 4 s on one H100 GPU.", "PBEsol+U single point with band energies (26 atoms, 128 k-points, bands at 22 k-points, spin-polarised): 60 s on 4 vCPUs (Intel Xeon 6975P-C).", "PBEsol+U single point with band energies (26 atoms, 128 k-points, bands at 17 k-points, spin-polarised): 31 s on 16 vCPUs (Intel Xeon).", "PBEsol+U DFPT Γ-point phonons, permittivity and Born charges with their ground state (26 atoms, 60 k-points, spin-polarised): 3.1 min on one H100 GPU.", "Together these used 28 vCPU-hours and 8.9 min of an H100."]}}